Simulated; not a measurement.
{"formula": "TiSe2", "space_group": "P-3m1", "property": "dilute substitutional solute", "of": {"solute": "Nb"}, "method": {"name": "r²SCAN+rVV10 supercell, relaxed in a fixed cell and corrected for its strain", "program": "dft", "known_error": "In pure non-magnetic metals, plain r²SCAN missed 22 measured heats of solution by 0.13 eV on average and up to 0.5, 32 changes of volume by 0.6 Å³ and up to 3.8, with transition metals' the worst, and 18 bindings with a vacancy by 0.07 eV and up to 0.2, and all three heats at saturation were 0.3 to 0.7 eV too high; no compound was checked."}, "notes": ["One atom of Nb took the place of one of Ti or Se in a supercell of 54 atoms that repeats every 10.6 Å, and the atoms were relaxed in the fixed cell. Each of two unlike sites was calculated."], "caution": "Some of these results are doubtful; see the notes after them.", "structure": {"cell": {"a": 3.543, "c": 6.083}, "sites": [["Ti", "1a", 0, 0, 0], ["Se", "2d", "1/3", "2/3", 0.2501]], "relaxed_in": "r²SCAN+rVV10", "starting_structure": "a measured one from the Crystallography Open Database"}, "values": {"replaces": "Ti", "heat_of_solution_from_its_element_eV": -2.82, "chemical_potential_of_the_replaced_atom_for_that_heat_from_its_element_eV": -3.91, "heat_of_solution_at_saturation_eV": 0.21, "change_of_volume_Å3_per_solute_atom": -2.0}, "ground_state": {"method": "r²SCAN+rVV10", "program": "dft", "energy_above_hull_meV_per_atom": 0, "magnetic_order": "none"}, "notes_on_the_results": {"notes": ["Its heat of solution on Ti is −2.82 eV, counted from bcc Nb (space group Im-3m), so dissolving it gives off heat. That is for the growth of the host that favours the solute most, with a chemical potential, counted from the element at 0 K, of −3.91 eV for Ti, in equilibrium with elemental Se. The heat would be 2.39 eV on Se, in the growth that favours each. So those differences needn't be site preferences. The Nb prefers the site of Ti to that of Se by 6.08 eV where the host is grown poorest in Ti, and the site of Ti to that of Se by 3.48 eV where it is poorest in Se. At saturation the heat on Ti is 0.21 eV, with chemical potentials, counted from the elements at 0 K, of −2.02 eV for Nb and −2.90 eV for Ti, in equilibrium with solid NbSe₂ from the Materials Project. The higher the heat at saturation, the less dissolves.", "With the Nb on Ti, relaxing moves the nearest atoms: 6 Se by 0.04 Å outwards. The Nb stays on the site, and as nearest neighbours has 6 Se at 2.59 Å. By the cell's stress and the host's bulk modulus, each atom of Nb would shrink the crystal by 2.0 Å³, or 9% of a mean atom's volume. The Nb has next to no moment.", "On Se the Nb would change the volume by −1.3 Å³, ends 1.36 Å off the site, has a moment of 1.03 μB, and has 3 Se at 2.54 to 2.61 Å and 2 Ti at 2.95 Å.", "No site between the atoms was calculated. Each cell was relaxed again after the Nb had been pushed 0.3 Å off its place, so that no symmetry could hold it. That lowered the cell's energy by 0.41 eV for the lone Nb on Se, and the results above are for that form. A lower form may still have been missed. Zero-point motion and the entropy of vibrations are left out.", "The remaining notes are on the crystal's structure and ground state.", "Only estimates put some other structures of this formula higher, so one may still be lower. They rest on stored DFT results in the DFT code's r²SCAN, shifted by a fit to the scale of the DFT code's r²SCAN+rVV10. Only the shift depends on structures that a learned potential relaxed."]}, "run_times": {"this_property": ["Choice of a supercell: 3 s on 16 vCPUs (AMD EPYC).", "r²SCAN+rVV10 single point, 8 runs: from 16 s (3 atoms, 2,592 k-points) to 6.3 min (54 atoms, 144 k-points, spin-polarised) on 16 vCPUs (AMD EPYC), summing to 13 min.", "r²SCAN+rVV10 single point (54 atoms, 144 k-points, spin-polarised): 7.7 min on 32 vCPUs (AMD EPYC).", "r²SCAN+rVV10 relaxation in a fixed cell, 9 runs (54 atoms, 18 k-points): from 29 s (5 steps) to 13 min (spin-polarised, 17 steps) on 16 vCPUs (AMD EPYC), summing to 37 min.", "Together these used 18 vCPU-hours.", "Its runs, timed or not, include those on the perfect crystal, but not any shared ones behind its elements' energies and its competing phases."]}}